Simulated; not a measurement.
{"material": "amorphous As₄₀Ge₂₉Te₃₁", "family": "selector and phase-change alloys", "design": {"base": "Ge", "second": "Te", "second_percent": 31, "third": "As", "third_percent": 40, "fourth": null, "fourth_percent": 0}, "nominal_atomic_percent": {"As": 40.0, "Ge": 29.0, "Te": 31.0}, "method": "One cell of this glass, which learned potentials quenched from the melt and DFT then relaxed. One cell's values scatter about the glass's. The melts were cooled under a load, which was chosen to bring six trial glasses near their measured densities. So fast a quench leaves more disorder than a real glass has, and the composition may really crystallise or unmix. VASP then calculated the cells in r²SCAN+rVV10 at one k-point, without spin. A cell counts as relaxed if no force is over 0.15 eV/Å. A learned potential proposes how the ions follow a strain or a field, and directions in which it slides are pinned. That can leave one cell's modulus a fifth too high. The moduli are Voigt's averages, an upper bound. Neighbours are counted within 0.4 Å of the sum of their covalent radii but not across four-membered rings, and their means are over the atoms. The mean bond length averages each kind of bond's median. The formation energy is from the elements' crystals and molecules, whose runs had their own cutoff and k-meshes, with no correction. The electrons' responses are plain r²SCAN's. The spectrum is of independent electrons on a finer mesh, with the empty bands raised by HSE06's shift. Tauc's line is fitted where α is 100,000 to 400,000 per cm. The index is at 1550 nm, from that spectrum alone. The index leaves out the defects' absorption, below the Tauc gap or under 0.25 eV in r²SCAN. A nearly gapless cell's index can be a fifth from the others'.", "check_against_measurements": {"summary": "Against measurements on chalcogenide films and glasses, this method's mean error, and its root-mean-square error in a change, were: density 3% low and 4% (32 cases, and 1 with no value); Young's modulus 14% low and 20% (32 cases); index 7% high and 11% (18 cases); dielectric constant κ 4% high and 24% (8 cases, and 2 with no value); Tauc gap 22% low and 29% (27 cases). Over amorphous materials of all sorts, they were 1% high and 2% for 50 bond lengths, and 1% high and 13% for 53 coordination numbers. Between like materials the Tauc gap did no better than predicting no change. There were too few cases to judge dielectric constant κ. No formation energy or thermal conductivity was compared.", "properties": {"density": {"bar": "met", "least_change_taken_as_resolved": "10%"}, "Young's modulus": {"bar": "missed, with an error in a change of 20%, against a bar of 13% and 44% for predicting no change", "least_change_taken_as_resolved": "22%"}, "refractive index": {"bar": "missed, with an error in a change of 11%, against a bar of 3.5% and 22% for predicting no change", "least_change_taken_as_resolved": "13%"}, "mean bond length": {"bar": "missed, with an error in a change of 2.7% among films, against a bar of 2% and 22% for predicting no change", "least_change_taken_as_resolved": "4%"}, "mean coordination number": {"bar": "missed, with an error in a change of 13% (15% among films), against a bar of 10% and 69% for predicting no change", "least_change_taken_as_resolved": "17%"}}, "failed": {"Tauc gap, between like materials": "an error in a change of 29%, against a bar of 9% and 24% for predicting no change"}}, "atoms_in_the_cell": {"As": 40, "Ge": 29, "Te": 31}, "density_g_per_cm3": 5.252, "youngs_modulus_gpa": 31.24, "mean_coordination": 3.06, "mean_bond_length_angstrom": 2.573, "formation_energy_ev_per_atom": 0.095, "bulk_modulus_gpa": 23.092, "shear_modulus_gpa": 12.255, "failures": [], "structure_from_the_learned_potential": {"cubic_cell_side_angstrom": 14.214, "positions_angstrom": {"As": [[14.106, 12.243, 0.791], [4.488, 13.911, 9.607], [10.778, 11.13, 13.065], [5.448, 1.916, 9.059], [13.455, 5.431, 8.039], [4.049, 1.896, 12.351], [6.663, 9.225, 2.403], [13.245, 9.6, 7.886], [10.15, 2.863, 8.445], [10.746, 7.108, 5.584], [13.597, 8.67, 13.184], [6.921, 1.196, 7.213], [1.997, 2.603, 7.042], [11.931, 10.767, 1.001], [2.324, 9.066, 1.683], [12.757, 1.865, 0.96], [11.146, 4.895, 7.415], [10.561, 7.453, 14.061], [9.362, 8.065, 7.379], [9.602, 6.118, 8.93], [6.773, 11.964, 5.154], [2.858, 4.823, 6.192], [3.006, 0.777, 5.653], [6.939, 5.399, 6.826], [13.84, 5.245, 12.09], [10.701, 0.813, 7.184], [11.051, 13.561, 13.538], [10.58, 0.263, 11.312], [2.612, 0.418, 11.003], [5.927, 5.467, 9.092], [0.235, 8.732, 9.877], [1.121, 6.963, 13.043], [7.816, 12.474, 1.341], [12.451, 8.364, 1.186], [12.817, 11.393, 11.577], [10.895, 7.42, 10.587], [9.8, 11.004, 9.873], [7.509, 9.596, 4.668], [13.477, 13.39, 12.908], [11.598, 12.688, 9.887]], "Ge": [[9.909, 0.811, 4.602], [5.263, 1.71, 5.448], [3.203, 10.125, 5.173], [11.883, 5.408, 13.56], [5.165, 4.229, 5.518], [1.113, 9.495, 3.895], [3.005, 13.587, 7.647], [13.152, 6.636, 10.151], [3.554, 5.612, 8.395], [8.177, 13.761, 11.144], [4.749, 9.874, 13.968], [11.025, 9.149, 8.856], [1.017, 10.219, 14.113], [8.587, 10.019, 0.783], [7.883, 13.586, 3.583], [4.724, 7.542, 2.881], [11.22, 11.575, 3.361], [8.71, 14.004, 8.48], [12.992, 7.482, 6.646], [8.433, 4.241, 14.078], [1.029, 1.64, 1.362], [3.44, 4.503, 1.237], [5.559, 11.323, 1.645], [3.609, 7.856, 11.217], [1.645, 2.286, 9.654], [13.123, 0.949, 7.884], [7.377, 7.601, 12.307], [8.25, 3.281, 6.904], [7.672, 0.071, 13.705]], "Te": [[2.893, 10.561, 12.162], [8.996, 6.208, 1.555], [6.095, 4.475, 12.972], [2.12, 3.157, 3.184], [13.722, 11.446, 4.408], [1.372, 6.507, 1.454], [3.567, 11.084, 7.579], [13.313, 2.368, 10.099], [1.818, 2.936, 13.44], [4.798, 8.12, 5.571], [9.119, 3.313, 4.451], [2.57, 4.57, 10.554], [7.361, 2.139, 10.85], [2.284, 13.611, 1.211], [0.507, 7.113, 4.733], [13.927, 2.332, 5.804], [4.344, 12.181, 3.896], [12.683, 4.37, 1.652], [10.162, 9.097, 3.786], [2.458, 8.034, 8.538], [4.993, 14.142, 13.806], [8.501, 11.557, 7.621], [5.182, 7.077, 13.861], [6.143, 8.039, 9.867], [5.777, 5.033, 3.078], [8.844, 1.93, 1.009], [0.473, 13.088, 8.23], [12.132, 0.475, 3.145], [5.879, 1.059, 3.059], [7.061, 10.352, 12.653], [10.192, 4.077, 12.143]]}}, "structure_relaxed_by_dft": {"cubic_cell_side_angstrom": 14.201, "positions_angstrom": {"As": [[13.829, 12.306, 0.97], [4.504, 13.986, 9.562], [10.525, 11.441, 13.261], [5.465, 1.939, 8.849], [13.456, 5.371, 8.162], [4.078, 1.981, 12.311], [6.729, 8.948, 2.242], [13.111, 9.544, 7.929], [10.116, 2.739, 8.485], [10.698, 6.863, 5.733], [13.526, 8.823, 13.372], [6.906, 1.045, 7.046], [2.007, 2.504, 7.044], [11.684, 10.862, 1.178], [2.351, 9.143, 1.903], [12.865, 1.814, 1.012], [11.144, 4.824, 7.567], [10.591, 7.405, 14.101], [9.238, 7.862, 7.441], [9.572, 5.977, 9.112], [7.022, 11.92, 4.87], [2.821, 4.714, 6.227], [2.973, 0.705, 5.572], [6.977, 5.256, 6.713], [13.987, 5.306, 12.204], [10.823, 0.713, 7.249], [11.187, 13.875, 13.394], [10.62, 0.28, 11.082], [2.608, 0.602, 10.878], [5.947, 5.293, 8.951], [0.256, 8.725, 9.863], [1.118, 7.194, 13.123], [7.777, 12.305, 1.023], [12.317, 8.462, 1.338], [12.446, 11.12, 11.649], [10.885, 7.367, 10.675], [9.61, 10.929, 9.825], [7.595, 9.5, 4.475], [13.5, 13.102, 12.793], [11.524, 12.509, 9.847]], "Ge": [[9.944, 0.719, 4.685], [5.232, 1.608, 5.294], [3.364, 10.09, 5.245], [11.987, 5.364, 13.636], [5.124, 4.117, 5.475], [1.114, 9.487, 4.108], [3.024, 13.556, 7.627], [13.176, 6.625, 10.256], [3.563, 5.697, 8.382], [8.187, 13.794, 10.983], [4.697, 10.294, 13.568], [10.879, 9.048, 8.883], [0.929, 10.36, 0.214], [8.417, 10.038, 13.987], [8.064, 13.646, 3.238], [4.687, 7.568, 3.06], [11.114, 11.572, 3.625], [8.635, 13.816, 8.377], [12.929, 7.395, 6.743], [8.524, 4.151, 14.08], [1.135, 1.653, 1.514], [3.528, 4.489, 1.236], [5.662, 11.054, 1.559], [3.738, 7.961, 11.04], [1.848, 2.734, 9.702], [13.202, 0.967, 8.091], [7.153, 7.215, 12.569], [8.278, 3.125, 6.807], [7.579, 14.176, 13.496]], "Te": [[2.495, 11.086, 12.436], [9.04, 6.128, 1.585], [6.232, 4.673, 13.017], [2.144, 3.301, 3.263], [13.718, 11.537, 4.413], [1.515, 6.604, 1.477], [4.062, 11.217, 7.498], [13.454, 2.426, 10.26], [1.811, 2.884, 13.485], [4.918, 8.045, 5.783], [9.295, 3.258, 4.403], [2.937, 5.277, 10.873], [7.292, 2.142, 10.695], [2.203, 13.542, 1.577], [0.261, 7.097, 4.653], [13.869, 2.31, 5.917], [4.545, 12.133, 3.791], [12.601, 4.27, 1.771], [10.225, 8.97, 3.912], [2.396, 8.12, 8.283], [4.972, 14.182, 13.77], [8.29, 11.369, 7.528], [4.755, 7.645, 13.759], [6.308, 7.775, 9.884], [5.745, 5.012, 3.057], [8.769, 1.778, 0.954], [0.546, 13.032, 8.335], [12.049, 0.274, 3.066], [5.805, 0.961, 2.859], [6.703, 10.786, 11.95], [10.339, 3.967, 12.188]]}}, "run_times": ["melt and quench on a learned NEP in LAMMPS, and an anneal on PET-MAD-S 1.6, 6 runs (100 atoms): 694 to 1,064 s each on 4 vCPUs (AMD EPYC, Intel Xeon).", "r²SCAN+rVV10 relaxation in VASP, 6 runs (100 atoms): 718 to 1,250 s each on 16 vCPUs (AMD EPYC).", "r²SCAN response to a field in VASP, 4 runs (100 atoms): 1,714 to 3,455 s each on 16 vCPUs (AMD EPYC, Intel Xeon).", "r²SCAN+rVV10 force constants in VASP, 4 runs (100 atoms): 409 to 916 s each on 16 vCPUs (AMD EPYC, Intel Xeon).", "r²SCAN+rVV10 elastic constants in VASP, 6 runs (100 atoms): 575 to 1,473 s each on 16 vCPUs (AMD EPYC, Intel Xeon).", "HSE06 levels in VASP, 4 runs (100 atoms): 156 to 372 s each on 16 vCPUs (AMD EPYC, Intel Xeon).", "r²SCAN optical spectrum in VASP, 4 runs (100 atoms): 535 to 747 s each on 16 vCPUs (AMD EPYC)."]}